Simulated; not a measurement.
{"formula": "BaPu(BO3)2", "space_group": "R-3", "property": "relaxed structure and formation energy", "method": {"name": "r²SCAN", "program": "dft", "known_error": "On compounds of Pa to Cm in our tests, with or without rVV10, it missed over 50 measured formation enthalpies by 0.07 to 0.08 eV per atom and 147 volumes by 2.2% on average."}, "notes": ["A learned potential took the relaxation's first steps, and DFT finished it. No distortion of lower symmetry was looked for, except any that an order of spins or orbitals brings, so the crystal may be unstable against one.", "The values with spin–orbit coupling rest on a further run, with no atom moved and the spins started along c. All the others leave it out. With Pa to Cm we haven't tested the coupling's effect on the formation energy against measurement, and it can differ much between functionals and between programs.", "The hull is built from a list of measured and predicted phases of these elements, in the same method. Most of those were relaxed by a learned potential and then loosely by DFT, which in a few left the potential's cell as it was.", "In our tests the cohesive energies of Th to Cm missed by up to 1 eV per atom.", "The density takes Pu's mass number as 244.", "Our list of phases has no other structure of this formula, so none was compared.", "A partly filled 5f shell has several states in r²SCAN, and a calculation can end in one that is up to 0.1 eV per atom above the lowest, with another gap and another ranking of the magnetic orders.", "The moments on plutonium are the spins alone, without the orbital moment, which opposes the spin and is usually as large or larger. The real moments on plutonium, and their order, may be quite different, or they may vanish.", "Plutonium has no stable isotope, so this crystal is radioactive.", "r²SCAN can choose the wrong magnetic order, or give one to a crystal that really has none."], "caution": "Some of these results are doubtful; see the notes after them.", "values": {"formation_energy_eV_per_atom": -3.049, "energy_above_hull_meV_per_atom": 57, "cohesive_energy_eV_per_atom": 6.52, "band_gap_eV": 1.24, "gap_is_direct": true, "least_direct_gap_eV": 1.24, "density_g_per_cm3": 5.78, "volume_Å3_per_atom": 14.33, "magnetic_order": "ferromagnetic", "kind_of_order_is_decided_in_this_method": false, "net_moment_μB_per_formula_unit": 4.0, "formation_energy_with_spin_orbit_eV_per_atom": -3.074, "band_gap_with_spin_orbit_eV": 1.27, "dimensions_of_bonding": 3, "is_polar": false, "nearest_neighbours_Å": {"B–O": 1.38, "Pu–O": 2.23, "Ba–O": 2.76}, "neighbours": {"Ba": "6 O at 2.76 Å [BaO₆ octahedron; 6 more O at 3.47 Å]", "Pu": "6 O at 2.23 Å [PuO₆ octahedron]", "B": "3 O at 1.38 Å", "O": "1 B at 1.38 Å, 1 Pu at 2.23 Å and 1 Ba at 2.76 Å"}, "lowest_mixture_of_other_formulas": [{"formula": "BaB2O4", "space_group": "P2_1/c", "share_of_atoms": 0.7, "formation_energy_eV_per_atom": -2.903, "structure_is_from": "our own calculations"}, {"formula": "PuO2", "space_group": "Fm-3m", "share_of_atoms": 0.3, "formation_energy_eV_per_atom": -3.581, "structure_is_from": "the Materials Project"}], "energy_above_that_mixture_meV_per_atom": 57}, "structure": {"cell": {"a": 5.261, "c": 17.935}, "sites": [["Ba", "3a", 0, 0, 0], ["Pu", "3b", 0, 0, 0.5], ["B", "6c", 0, 0, 0.2409], ["O", "18f", 0.0456, 0.4434, 0.9089]], "relaxed_in": "r²SCAN", "before_relaxation": {"source": "a calculated one from the Alexandria database", "space_group": "R-3", "cell": {"a": 5.292, "c": 18.132}, "sites": [["Ba", "3a", 0, 0, 0], ["Pu", "3b", 0, 0, 0.5], ["B", "6c", 0, 0, 0.2389], ["O", "18f", 0.0461, 0.4409, 0.9072]]}}, "notes_on_the_results": {"notes": ["Through its 6 O, Ba shares corners with 6 Pu and 6 B. Through its 6 O, Pu shares corners with 6 Ba and 6 B. Through its 3 O, B shares corners with 3 Ba and 3 Pu.", "The formation energy is relative to bcc Ba, distorted δ-Pu (not its usual form, antiferromagnetic in r²SCAN, unlike the real metal), α-rhombohedral B and O₂ molecules.", "The BaB₂O₄ in the mixture lies 8 meV per atom below a measured form, which is in space group R3c (COD 2015570).", "The magnetic order is undecided, since the lowest states are too close to rank with confidence.", "The band gap is direct, at Γ. Both edges of the gap belong to the majority spin. r²SCAN puts the filled 5f levels of plutonium too high and the empty ones too low, so the real gap may be much wider than r²SCAN's, as it was by 1.5 to 2 eV in our tests of three dioxides."]}, "run_times": {"relaxation_and_ground_state": ["The learned potential PET-OMat, first guess at the structure, which DFT may not use (10 atoms): 9 s on 4 vCPUs (Intel Xeon).", "r²SCAN single point, 8 runs (spin-polarised): from 22 s (10 atoms, 128 k-points, light settings) to 58 s (10 atoms, 256 k-points, light settings) on 4 vCPUs (Intel Xeon), summing to 4.8 min.", "r²SCAN single point, 6 runs (spin-polarised): from 19 s (20 atoms, 64 k-points, light settings) to 2.8 min (40 atoms, 128 k-points) on 16 vCPUs, summing to 6.6 min.", "r²SCAN relaxation (10 atoms, 81 k-points, spin-polarised, 8 steps): 26 s on 16 vCPUs (Intel Xeon).", "r²SCAN single point with band energies, 2 runs (10 atoms, 8×8×8 k-mesh, spin-polarised): 13 s (bands at 16 k-points) and 26 s (bands at 88 k-points) on 16 vCPUs (AMD EPYC).", "r²SCAN single point with band energies (10 atoms, 50 k-points, bands at 7 k-points, spin-polarised): 32 s on 4 vCPUs (Intel Xeon).", "r²SCAN+SOC single point with band energies (10 atoms, 50 k-points, bands at 7 k-points): 69 s on 4 vCPUs (Intel Xeon).", "Together these used 2.5 vCPU-hours."]}}